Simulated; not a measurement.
{"formula": "Ca2Ta2O7", "space_group": "C2/m", "property": "point defect", "of": {"defect": "W on Ta's site"}, "method": {"name": "HSE06 supercell at one k-point, with the atoms held where r²SCAN left them after a search in PBEsol, and corrected for its size", "program": "VASP 6.6.1, with our DFT code for the band gap and the permittivities, and pydefect 0.10.1 for the correction"}, "notes": ["Charges from +1 to −3 were calculated, in a supercell of 66 atoms whose images lie 9.7 Å apart. There, at one mean-value k-point, away from Γ, VASP relaxed 20 defect structures with PBEsol, and then, with r²SCAN, the best at each charge that the defect held. A relaxation stops, often at its first step in the second functional, once it is predicted to gain under 4 meV more in the first or 8 meV in the second, and that gain is counted. One that runs out of steps may have up to 50 meV left. The size correction (after Kumagai and Oba) uses a static permittivity of 6.7 to 14.2 by axis.", "Where W has a partly filled d or f shell, its levels are less sure, since its structures and spins come from semilocal functionals, and a hybrid too can misplace such a shell.", "Each charge's spin was chosen at a k-point that splits degenerate levels, and in PBEsol unless another came close there, so a higher one may be the true one. Only the nearest neighbours are listed, so longer bonds may be left out.", "Spin–orbit coupling is left out, though it is strong in the 5d shell of W, so any level or spin that involves that shell is less sure.", "The remaining notes are on the crystal's structure and ground state.", "In a wide-gap oxide of Ti, V, Nb, Ta, Mo or W, the gap in r²SCAN is typically 0 to 15% below the measured edge of absorption, by our tests."], "caution": "Some of these results are doubtful; see the notes after them.", "values": {"host_band_gap_eV": 6.25, "stable_charges": [1, 0, -1, -2], "transition_levels": [{"charges": "+1/0", "above_valence_band_eV": 4.09, "below_conduction_band_eV": 2.16}, {"charges": "0/-1", "above_valence_band_eV": 5.33, "below_conduction_band_eV": 0.92}, {"charges": "-1/-2", "above_valence_band_eV": 5.76, "below_conduction_band_eV": 0.49}]}, "structure": {"cell": {"a": 6.709, "b": 9.698, "c": 5.514, "beta": 100.68}, "sites": [["Ca", "4g", 0, 0.3122, 0], ["Ta", "4i", 0.255, 0, 0.3906], ["O", "2c", 0, 0, 0.5], ["O", "4i", 0.4345, 0, 0.707], ["O", "8j", 0.2265, 0.1588, 0.2055]], "relaxed_in": "r²SCAN", "starting_structure": "a calculated one from the Alexandria database"}, "ground_state": {"method": "r²SCAN", "program": "our DFT code", "energy_above_hull_meV_per_atom": 58, "magnetic_order": "none"}, "notes_on_the_results": {"notes": ["VASP then ran HSE06 on five of the defect's structures and on the perfect cell, with the atoms held. Those are the states that were stable in r²SCAN or might become so, with any other spin that lay lowest in PBEsol but that neither of the two could hold, and the hybrid hasn't tested any other charge. The valence-band top is the perfect cell's highest level, moved by r²SCAN's step from its k-point to the true top, and the gap of 6.2 eV is HSE06's by our DFT code. These values leave out spin–orbit coupling, which narrows the ground state's gap by 0.05 eV.", "As the Fermi level rises through the gap, the defect's charge goes from +1 to 0, then −1, then −2. (+1/0) lies 4.09 eV above the valence-band top and 2.16 eV below the conduction-band bottom. (0/−1) lies 5.33 eV above the valence-band top and 0.92 eV below the conduction-band bottom. (−1/−2) lies 5.76 eV above the valence-band top and 0.49 eV below the conduction-band bottom.", "Counting from the valence-band top, the study from r²SCAN's energies, in the same gap, has (+1/0) at 4.15 eV; (0/−1) at 5.18 eV; (−1/−2) at 5.72 eV.", "At a charge of +1, it has 4 O at 1.78 to 1.84 Å, where Ta had 4 O at 1.84 to 1.93 Å. At a charge of 0, with one unpaired electron and 87% of the atoms' spin on one W, it has 5 O at 1.81 to 2.18 Å, where Ta had 5 O at 1.84 to 2.25 Å. At a charge of −1, it has 5 O at 1.82 to 2.14 Å, where Ta had 5 O at 1.84 to 2.25 Å, and lies 0.3 Å off the site. At a charge of −2, with one unpaired electron and 77% of the atoms' spin on one W, it has 5 O at 1.88 to 2.20 Å, where Ta had 5 O at 1.84 to 2.25 Å, and lies 0.3 Å off the site.", "In the study in r²SCAN, the last electron at a charge of −2 is bound hardly more deeply, if at all, than one that traps itself in the perfect crystal, which gains 0.74 eV with its self-interaction avoided. So it may belong or pass to the host, and that charge may not be stable. In such a compound of Ta, HSE06's gap may be too wide as well as too narrow, and the levels' depths err with it.", "The remaining notes are on the crystal's structure and ground state.", "The crystal lies 58 meV per atom above another structure of this formula, one built by analogy with a form of Ca₂Nb₂O₇, in space group P2_1.", "Another structure of this formula, a measured one (COD 1001177) in space group Fd-3m, lies 42 meV per atom below the crystal."], "on_the_method": {"known_error": "Twenty donors' levels were 0.13 eV from measured ones on average, but the eight deeper than 0.1 eV were 0.3 off and the worst 1.2."}}, "run_times": {"this_property": ["Our DFT code, r²SCAN single point (11 atoms, 60 k-points): 6 s on 4 vCPUs (AMD EPYC).", "Our DFT code, HSE06 single point with band energies (11 atoms, 30 k-points, bands at 7 k-points): 57 s on 16 vCPUs (AMD EPYC).", "Our DFT code, r²SCAN single point with band energies (11 atoms, 135 k-points, bands at 4 k-points): 7 s on 4 vCPUs (AMD EPYC).", "Our DFT code, r²SCAN DFPT Γ-point phonons, permittivity and Born charges with their ground state (11 atoms, 60 k-points, further k-points of its own for the field's response): 20 s on 16 vCPUs (AMD EPYC).", "pydefect, finite-size charge corrections, 26 runs: 2 to 3 s each on 4 vCPUs, summing to 70 s.", "Its runs, timed or not, include those on the perfect crystal, and the semilocal search for the defect's structures."]}}